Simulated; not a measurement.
{"formula": "Eu2W3O12", "space_group": "C2/c", "property": "a calculation that gave no result", "of": "the electronic and static permittivities, Born charges and optical vibrations at Γ", "method": {"name": "the dielectric response, starting from the crystal as relaxed in r²SCAN", "program": "our DFT code", "in_general": "Perturbation theory gives the electronic permittivity and, except in most magnets, the Born charges. Where it can't take the ground state's functional, another stands in. Harmonic vibrations give the ions' part. Against measurements, r²SCAN's electronic permittivity was typically 5% off (HSE06's 2%), at worst 31% high or 66% low, and the top frequency 3%. Across 120 crystals, r²SCAN's static permittivity was typically 4% off below 20, and 21% above. Our DFT code gives the electrons' response and force constants. A repeat uses VASP. Our own scripts take slopes where runs give only forces or Berry phases, impose symmetry and sum rules, find the modes, and apply Gonze and Lee's formulas."}, "notes": ["Its times may leave out other runs that it had begun."], "structure": {"cell": {"a": 7.678, "b": 11.409, "c": 11.497, "beta": 109.32}, "sites": [["Eu", "8f", 0.1642, 0.1234, 0.0926], ["W", "4e", 0, 0.8678, 0.25], ["W", "8f", 0.1458, 0.3925, 0.5543], ["O", "8f", 0.0554, 0.2833, 0.444], ["O", "8f", 0.0568, 0.4643, 0.9203], ["O", "8f", 0.1257, 0.2107, 0.8896], ["O", "8f", 0.1375, 0.0453, 0.4559], ["O", "8f", 0.1673, 0.0425, 0.7207], ["O", "8f", 0.2261, 0.3182, 0.6986]], "relaxed_in": "r²SCAN", "starting_structure": "a measured one from the Crystallography Open Database"}, "notes_on_the_results": {"notes": ["The electrons did not reach self-consistency."]}, "run_times": {"this_calculation": ["Our DFT code, r²SCAN finite-difference Γ-point phonons with their ground state (34 atoms, 96 k-points, spin-polarised): 96 min on 16 vCPUs (AMD EPYC).", "Our DFT code, r²SCAN single point with Berry-phase polarisation, 18 runs (34 atoms, 144 k-points, spin-polarised): 5.1 to 39 min each on 16 vCPUs, summing to 6.3 h.", "Our DFT code, r²SCAN single point with Berry-phase polarisation, 3 runs (34 atoms, 144 k-points, spin-polarised): 8.1 to 16 min each on 32 vCPUs (AMD EPYC), summing to 37 min.", "Our DFT code, r²SCAN single point with Berry-phase polarisation, with its SCF unconverged, 25 runs (34 atoms, 144 k-points, spin-polarised): 12 to 30 min each on 16 vCPUs, summing to 8.6 h.", "Together these used 283 vCPU-hours."]}}